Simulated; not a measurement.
{"property": "adsorption energy", "adsorbate": "SiHCl3", "adsorbate_name": "trichlorosilane", "adsorbate_formula": "HCl3Si", "surface": "bare amorphous InGaZnO₄", "series": ["Adsorption of the chlorosilanes on bare amorphous InGaZnO₄, changing the number of Cl"], "definition": "The energy of the slab with one adsorbate, less those of the relaxed clean slab and the free adsorbate, so that a negative one means binding. It has no zero-point, thermal or spin–orbit term.", "method": "Plane-wave PAW DFT, with a dipole correction and Gaussian smearing of 0.01 eV, extrapolated to none. r²SCAN+rVV10 relaxed the slabs at a cutoff of 570 eV with the Γ point. rev-vdW-DF2, RPBE-D3, HSE06-D3 and ωB97M-V are self-consistent single points on those structures, at 510 eV (570 for ωB97M-V). D3 is the dftd3 library's, with zero damping for RPBE and Becke–Johnson damping for HSE06. The free adsorbate is in a box, at Γ. The DFT code's cutoffs are the middle of a smooth edge, and its single points have its search for lower electronic states. The slab's runs have no spin, and that with the adsorbate was tested for a magnetic state.", "slab": "The slab was cut from a glass that the learned potential PET-MAD-S 1.6 quenched from the melt, and that r²SCAN+rVV10 relaxed to zero stress. Its lower part is held, and carries three split water molecules. That potential placed the water, and annealed the slab, and r²SCAN+rVV10 then chose among several forms. Its cell has 51 O, 12 Zn, 12 In, 12 Ga and 6 H, and one adsorbate on one side, which is 0.86 per nm².", "search": "The learned potential PET-MAD with D3 and another learned potential proposed poses from 208 starts and 48 further moves. DFT took a few steps in 17 trials, and went on to relax 4. The search was for the whole molecule, and didn't look for its reactions, whose products may lie much lower. Starts were put in contact, so a barrier may lie between the gas and a structure here.", "known_errors": "Against 25 measured energies of small molecules on bare MgO, TiO₂ and ZnO, r²SCAN+rVV10 passed our check. It missed them by 0.12 eV on average (20% of their mean), always binding too strongly, and changes between like cases by 0.08 eV (23%). The other methods' errors in the energies were 9% in rev-vdW-DF2, 17% in RPBE-D3, 24% in HSE06-D3 and 19% in ωB97M-V. None of those adsorbates had Cl or Si, so this case counts as unchecked. In 76 adsorptions of molecules on silicon and, less often, its oxide and nitride, mostly weak ones, the mean differences from our values corrected to CCSD(T) were 8% (0.05 eV) for r²SCAN+rVV10, 10% for rev-vdW-DF2, 12% for ωB97M-V, 15% for RPBE-D3 and 17% for HSE06-D3. In 70 random cases, two searches that were at least as thorough as this one differed by over 0.05 eV in five (by up to 1.2 eV, or about 50%), and in a sixth only one of them found a minimum with the molecule whole. So a lower structure is missed in a few per cent or more. In 25 cases, 1.3 to 2 times the area moved the energy by 0.02 eV on average (1%), and 0.19 at most. In 27 cases on nine crystalline faces, a slab half as thick again moved it by 0.01 eV on average (1%) and 0.08 at most, but on rutile TiO₂(110) the thickness moved it by up to 0.3 eV (12%). ", "notes": ["This is one patch of 1.2 nm² of one glass, whose sites differ from each other and from other patches'."], "doubts": ["Some of these results are doubtful; see the notes after them."], "adsorption_energy_eV": {"r²SCAN+rVV10": -1.42, "rev-vdW-DF2": -1.03, "RPBE-D3": -0.84, "HSE06-D3": -1.46, "ωB97M-V": -1.4}, "agreement": "The 5 functionals agree on the sign. They span 0.62 eV, or 44% of r²SCAN+rVV10's value.", "lower_product_from_another_start": {"about": "So in r²SCAN+rVV10 the whole adsorbate is at best metastable. The barrier to this wasn't calculated and may be high, and other products may lie lower.", "binding": "It is split into Cl2HSi (bonded to the surface's O and Zn) and Cl (bonded to the surface's Ga). Within the adsorbate 1 Si–Cl bond opened. Within the slab 1 Ga–O bond opened.", "energy_from_the_same_zero_eV": {"r²SCAN+rVV10": -3.1, "rev-vdW-DF2": -2.66, "RPBE-D3": -2.58, "HSE06-D3": -3.24, "ωB97M-V": -3.17}}, "in_r²SCAN+rVV10": {"geometry": {"about": "A bond here is a distance within 0.4 Å of the sum of two covalent radii, or 0.3 Å with H.", "binding": "Its Si is bonded to 1 O of the surface; its H is bonded to 1 Zn of the surface; 1 of its Cl is bonded to 1 Ga of the surface.", "bonds_to_the_surface": {"adsorbate Si (which had bonds to 3 Cl and 1 H) to surface O (which had bonds to 3 Zn)": {"ang": [1.65], "bond_index_ICOBI": [0.76]}, "adsorbate H (which had bonds to 1 Si) to surface Zn (which had bonds to 3 O)": {"ang": [1.62], "bond_index_ICOBI": [0.24]}, "adsorbate Cl (which had bonds to 1 Si) to surface Ga (which had bonds to 4 O)": {"ang": [2.64], "bond_index_ICOBI": [0.31]}}, "height_of_its_lowest_Cl_over_the_outermost_O_ang": -0.52, "its_most_changed_bonds_free_and_adsorbed_ang": {"Si–H": [[1.466, 1.76]], "Si–Cl": [[2.03, 2.207], [2.03, 2.107], [2.03, 2.025]]}, "largest_move_in_the_slab_but_for_H_ang": {"Zn": 0.71}, "shortest_distance_to_its_periodic_images_ang": 7.37}, "parts_of_the_energy_eV": {"straining_the_slab": 1.81, "straining_the_adsorbate": 2.95, "joining_the_two_in_those_shapes": -6.18}, "rVV10's_term_within_the_whole_eV": -0.47, "bader_charges_e": {"net_on_the_adsorbate's_atoms": 0.28, "at_its_closest_bonds_before_and_after": {"adsorbate Si (which had bonds to 3 Cl and 1 H)": [2.97, 3.04], "surface O (which had bonds to 3 Zn)": [-1.22, -1.51], "adsorbate H (which had bonds to 1 Si)": [-0.66, -0.53], "surface Zn (which had bonds to 3 O)": [1.28, 1.21]}}, "dipole_of_the_free_adsorbate_debye": 0.76, "shift_of_the_vacuum_level_on_adsorption_eV": 0.0, "vibrations": {"about": "Harmonic and unscaled. The slab is fixed but for atoms bonded to the adsorbate (unless 6.5 or more times as heavy as their partner), so some modes are partly the slab's. The zero-point change is with all of it fixed. The adsorbed list has only modes with over 12% of their kinetic energy on the adsorbate, so it may lack the Si–O stretching against the surface, in which mostly the slab's lighter atom moves. Modes against the surface are rough, and those under 100 cm⁻¹ aren't listed.", "free_per_cm": [2303, 805, 803, 595, 593, 489, 250, 173, 173], "adsorbed_per_cm": [1637, 1124, 857, 783, 594, 456, 425, 357, 353, 344, 263, 225, 187, 158, 112, 105], "change_of_zero_point_energy_on_adsorption_eV": 0.02}, "structure": {"about": "In Å, from the slab's nearest atom, with z along the outward normal.", "cell_ang": [[10.829, 0.0, 0.0], [0.318, 10.751, 0.0], [0.0, 0.0, 32.0]], "adsorbate": ["Si 2.42 0.99 0.88", "H 0.77 0.57 1.31", "Cl 4.40 1.83 0.35", "Cl 3.04 -0.38 2.22", "Cl 1.77 2.86 1.60"], "nearest_atoms_of_the_slab": ["Zn 0.00 0.00 0.00", "O 2.07 0.52 -0.66", "Ga 6.38 0.58 -0.86", "Zn 1.07 2.01 -1.64", "In 1.61 5.32 -0.20", "O 6.93 2.29 -1.29", "O -0.96 -1.56 -0.06", "Zn 3.39 0.29 -2.23", "O -0.73 1.22 -1.43", "O 5.24 0.01 -2.21", "O 6.85 -0.55 0.47", "O 1.13 3.87 -1.63", "O 4.01 4.08 -2.55", "O 3.54 5.73 -0.01", "O 0.18 6.21 0.88"]}}, "orbital_levels_from_the_vacuum_eV": {"about": "A thin slab's edges differ from a thick crystal's, and may be those of either face. An empty level within 1.2 eV of the vacuum is left out.", "r²SCAN+rVV10": {"clean_slab_over_the_whole_zone": {"highest_filled": -7.22, "lowest_empty": -5.28}, "free_adsorbate": {"highest_filled": -8.33}, "with_the_adsorbate_on_the_mesh": {"highest_filled": -7.12, "lowest_empty": -5.26, "shares_of_those_on_the_adsorbate": [0.0, 0.01]}}, "HSE06": {"clean_slab_over_the_whole_zone": {"highest_filled": -8.01, "lowest_empty": -4.99}, "free_adsorbate": {"highest_filled": -9.01}, "with_the_adsorbate_on_the_mesh": {"highest_filled": -7.92, "lowest_empty": -4.98, "shares_of_those_on_the_adsorbate": [0.0, 0.01]}}}, "notes_on_the_results": {"doubts": ["It counts as whole, but has 1 Si–H bond stretched by over 18%, and so has gone part of the way to a reaction."]}, "runs_below": "They are those on the slab with its adsorbate, and any that ran out of memory. The references' had like inputs, and are left out with their warnings. The first steps were stopped after six on purpose, which the DFT code can call a failure.", "run_times": ["relaxations with a learned potential, and not DFT (98 atoms): 21 s on one shared H100.", "search for poses with the learned potential PET-MAD-S 1.6.0 and D3 (98 atoms): 746 s on 16 vCPUs (AMD EPYC).", "r²SCAN+rVV10 first steps from several poses in the DFT code, 5 runs (98 atoms): 220 to 711 s each on 8 vCPUs (AMD EPYC, Intel Xeon).", "r²SCAN+rVV10 relaxation, 4 runs (98 atoms): 130 to 338 s each on 8 vCPUs (AMD EPYC, Intel Xeon).", "r²SCAN+rVV10 forces at displaced structures, for vibrations, in the DFT code (98 atoms): 1,881 s on 8 vCPUs (Intel Xeon).", "r²SCAN+rVV10 single point, 2 runs (98 atoms): 96 to 204 s each on 8 vCPUs (AMD EPYC).", "rev-vdW-DF2 and RPBE single points, 2 runs (98 atoms): 33 to 37 s each on 8 vCPUs (AMD EPYC).", "HSE06 single point, 2 runs (98 atoms): 296 to 441 s each on 8 vCPUs (AMD EPYC).", "run in the DFT code that needed more memory, 2 runs: 386 to 644 s each on 8 vCPUs (AMD EPYC, Intel Xeon).", "ωB97M-V single point, 2 runs (98 atoms): 464 to 839 s each on 16 vCPUs (AMD EPYC, Intel Xeon)."]}